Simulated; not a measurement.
{"formula": "Au2P3", "space_group": "C2/m", "property": "surface energy and work function", "of": {"face": "(0 1 0)", "termination": "half a plane of P, with Au at 1.59 Å beneath it as cut"}, "method": {"name": "r²SCAN on a slab", "program": "dft", "known_error": "In our r²SCAN tests, work functions were 0.2 eV too low on average and up to 0.7 (37 faces of 16 crystals), and five elements' mean surface energies within 21% of measurement; compounds' are untested."}, "notes": ["The surface stress is rough: in our test on one face of a metal, it went from 0.8 to 1.9 N/m with the mesh and the thickness.", "The cut leaves half of one plane on each side, and a face that ends in a whole plane can have very different values.", "The cut breaks 7.5 P–P (2.22 Å) bonds per nm², besides 7.5 Au–P (3.09 Å) contacts, for the two new faces together.", "The slab is bare and stoichiometric. A learned potential (PET-OMat) chose its cut and starting positions, from which r²SCAN relaxed it. A reconstruction may have been missed, and no other thickness was tried.", "The values leave out spin–orbit coupling."], "caution": "The crystal's structure or ground state is in some doubt; see the notes after the results.", "values": {"surface_energy_J_per_m2": 0.89, "work_function_eV": 5.41, "tensile_surface_stress_averaged_over_directions_N_per_m": 1.5, "outer_atoms_move_out_from_slab_middle_A": {"P": -0.64}}, "structure": {"cell": {"a": 5.892, "b": 14.453, "c": 4.736, "beta": 107.67}, "sites": [["Au", "4e", 0.25, 0.25, 0], ["Au", "4h", 0, 0.1099, 0.5], ["P", "4i", 0.318, 0, 0.0327], ["P", "8j", 0.1714, 0.378, 0.6789]], "relaxed_in": "r²SCAN", "starting_structure": "a measured one from the Crystallography Open Database", "slab": {"atoms": 40, "thickness_A": 14.5, "surface_cell": {"a": 5.89, "b": 9.52, "gamma": 108.5}}}, "ground_state": {"method": "r²SCAN", "program": "dft", "energy_above_hull_meV_per_atom": 0, "magnetic_order": "none"}, "notes_on_the_results": {"notes": ["Another cut of this face gives 0.85 J/m².", "The remaining notes are on the crystal's structure and ground state.", "The ground state's bands, in r²SCAN, touch or overlap only slightly, and that functional can close a real gap."]}, "run_times": {"this_property": ["The learned potential PET-OMat, first guess at the structure, which DFT may not use (10 atoms): 7 s on 4 vCPUs (Intel Xeon).", "The learned potential PET-OMat, screening and relaxations of candidate slabs, 3 runs (at most 112 atoms): from 52 s (1 face) to 6.7 min (13 faces) on 16 vCPUs (AMD EPYC), summing to 9.0 min.", "r²SCAN relaxation in a fixed cell, 5 runs (cell with vacuum): from 42 s (20 atoms, 56 k-points, 5 steps) to 5.1 min (80 atoms, 15 k-points, 9 steps) on 16 vCPUs (AMD EPYC), summing to 11 min.", "r²SCAN single point, 10 runs: from 32 s (10 atoms, 1,080 k-points) to 2.0 min (80 atoms, 28 k-points, cell with vacuum) on 16 vCPUs (AMD EPYC), summing to 12 min.", "r²SCAN single point with band energies, 2 runs (cell with vacuum): 85 s (20 atoms, 120 k-points, bands at 38 k-points) and 2.3 min (60 atoms, 42 k-points, bands at 17 k-points) on 16 vCPUs (AMD EPYC).", "Together these used 9.4 vCPU-hours.", "These runs were for 5 cuts of its faces together."]}}